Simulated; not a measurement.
{"formula": "OsOF5", "space_group": "Pnma", "property": "relaxed structure and formation energy", "method": {"name": "r²SCAN+rVV10", "program": "dft", "known_error": "On crystals of molecules or chains in our tests, it missed measured formation enthalpies by 0.07 eV per atom and volumes by 3% on average; but in 131 F-rich crystals, r²SCAN+rVV10, mostly without a U, made every volume smaller than the measured one, by 6% on average. Its competing phases and elements may have used any of our builds. Put on one zero, their energies agreed within 0.13 meV per atom in nine of ten, but about one magnetic run in fifty ended in another state."}, "notes": ["A learned potential took the relaxation's first steps, and DFT finished it. No distortion of lower symmetry was looked for, except any that an order of spins or orbitals brings, so the crystal may be unstable against one.", "The values with spin–orbit coupling rest on a further run, with no atom moved and the spins started along c. All the others leave it out.", "The hull is built from a list of measured and predicted phases of these elements, in the same method. Most of those were relaxed by a learned potential and then loosely by DFT, which in a few left the potential's cell as it was.", "In our tests the cohesive energies of 22 transition metals missed by 0.4 eV per atom on average, and a compound carries its elements' errors in proportion.", "The cohesive energy is relative to free atoms, and not to free molecules.", "A label such as F1 counts that element's sites, in the structure's order.", "The formation energy is relative to hcp Os, O₂ molecules and F₂ molecules.", "Without a U, the gap in r²SCAN+rVV10 of a compound with moments on an open d shell can be several times too narrow.", "With spin–orbit coupling a gap in r²SCAN+rVV10 is usually too narrow, so it needn't be nearer the real one than the gap without.", "The magnetic orders were compared without spin–orbit coupling, which is strong on Os, and can change which is lowest.", "r²SCAN+rVV10 can choose the wrong magnetic order, or give one to a crystal that really has none."], "caution": "Some of these results are doubtful; see the notes after them.", "values": {"formation_energy_eV_per_atom": -1.777, "energy_above_hull_meV_per_atom": 0, "cohesive_energy_eV_per_atom": 4.05, "band_gap_eV": 1.27, "gap_is_direct": false, "least_direct_gap_eV": 1.3, "density_g_per_cm3": 5.47, "volume_Å3_per_atom": 13.05, "magnetic_order": "ferromagnetic", "kind_of_order_is_decided_in_this_method": false, "net_moment_μB_per_formula_unit": 1.0, "formation_energy_with_spin_orbit_eV_per_atom": -1.778, "band_gap_with_spin_orbit_eV": 1.12, "dimensions_of_bonding": 0, "is_polar": false, "nearest_neighbours_Å": {"Os–O": 1.66, "Os–F": 1.85}, "neighbours": {"Os": "1 O at 1.66 Å and 5 F (2 at 1.85, 2 at 1.86 and 1 at 1.88 Å) [OsOF₅ octahedron, uneven bonds, angles 84 to 96°]", "O": "1 Os at 1.66 Å", "F1": "1 Os at 1.88 Å", "F2": "1 Os at 1.86 Å", "F3": "1 Os at 1.85 Å"}, "lowest_mixture_of_other_formulas": [{"formula": "OsF6", "space_group": "Pnma", "share_of_atoms": 0.5, "formation_energy_eV_per_atom": -1.909, "structure_is_from": "the Materials Project"}, {"formula": "OsO2F4", "space_group": "P6_1", "share_of_atoms": 0.5, "formation_energy_eV_per_atom": -1.558, "structure_is_from": "the Materials Project"}], "energy_above_that_mixture_meV_per_atom": -44}, "measured": ["Measured: volume 14.82 Å³/atom (diffraction)."], "structure": {"cell": {"a": 9.076, "b": 8.363, "c": 4.815}, "sites": [["Os", "4c", 0.1148, 0.25, 0.0578], ["O", "4c", 0.0037, 0.25, 0.7835], ["F", "4c", 0.235, 0.25, 0.3766], ["F", "8d", 0.0112, 0.0935, 0.2485], ["F", "8d", 0.2421, 0.0951, 0.9282]], "relaxed_in": "r²SCAN+rVV10", "before_relaxation": {"source": "a calculated one from the Materials Project", "space_group": "Pnma", "cell": {"a": 9.242, "b": 8.529, "c": 4.912}, "sites": [["Os", "4c", 0.1153, 0.25, 0.0585], ["O", "4c", 0.0064, 0.25, 0.785], ["F", "4c", 0.2328, 0.25, 0.3752], ["F", "8d", 0.0117, 0.0952, 0.245], ["F", "8d", 0.242, 0.0966, 0.9324]]}}, "notes_on_the_results": {"notes": ["The lowest orders that were compared lie within 1 meV per magnetic atom of each other, so in this method the crystal would order only below about 10 K, if at all, unless other pairs of spins couple more strongly.", "The strongest bonds, judged by their lengths, form separate OsOF₅ groups, and the shortest contact between those is F–F at 2.87 Å.", "Another structure of this formula, a measured one (COD 4332769) in space group Pna2_1, lies 1 meV per atom below the crystal, which counts as a tie, and its volume is about 2% smaller.", "The magnetic order is undecided, since the lowest states are too close to rank with confidence.", "The gap depends on the order: in r²SCAN+rVV10 and on the same k-points, another state, with opposed spins and no net moment, has a gap that is 0.05 eV wider.", "The band gap runs from the top of the valence bands at the zone-boundary point k = (0.5, 0, 0) in the majority spin to the bottom of the conduction bands at Γ in the other. The least direct gap within one spin lies at Γ. Here k is in the reciprocal axes of the conventional cell."]}, "run_times": {"relaxation_and_ground_state": ["The learned potential PET-MAD, first guess at the structure, which DFT may not use (28 atoms): 14 s on 4 vCPUs (Intel Xeon).", "r²SCAN+rVV10 single point, 12 runs (spin-polarised): from 8 s (56 atoms, 16 k-points, light settings) to 30 s (56 atoms, 3×3×3 k-mesh, light settings) on 16 vCPUs, summing to 2.9 min.", "r²SCAN+rVV10 single point, 4 runs (28 atoms, 24 k-points, light settings): from 7 s to 17 s (spin-polarised) on 4 vCPUs (AMD EPYC), summing to 52 s.", "r²SCAN+rVV10 relaxation, 3 runs (28 atoms, spin-polarised): from 15 s (24 k-points, 9 steps) to 41 s (108 k-points, 2 steps) on 16 vCPUs, summing to 95 s.", "r²SCAN+rVV10 single point with band energies, 3 runs (28 atoms, spin-polarised): from 27 s (16 k-points, bands at 15 k-points) to 49 s (108 k-points, bands at 53 k-points) on 16 vCPUs (Intel Xeon), summing to 1.8 min.", "r²SCAN+rVV10+SOC single point with band energies, 2 runs (28 atoms, 16 k-points): 33 s (with a search for the band edges over many further k-points) and 47 s (bands at 15 k-points) on 16 vCPUs (Intel Xeon).", "Together these used 2.1 vCPU-hours."]}}